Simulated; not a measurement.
{"formula": "SrRu2Ga5", "space_group": "Immm", "property": "optical response and colour of a metal", "method": {"name": "r²SCAN", "program": "dft", "known_error": "In our tests on 21 metals, its reflectance near 633 nm missed the measured one by 4 percentage points in the median, but by 19 to 28 in copper, TiN and AuAl₂, and in an earlier test by 38 in VN."}, "notes": ["The spectrum is that of independent particles, without local fields or spin–orbit coupling. The free electrons' damping isn't calculated, but taken as 0.1 eV. The transitions between bands are smeared by 0.1 eV, and their lifetimes, which would smooth peaks and dips, are left out.", "A reflectance is a flat surface's at normal incidence, and the colour is that of its mirror reflection in daylight. They and ε are means over polarisations. The film is free-standing and has that mean ε, and the sunlight is AM1.5G. The sphere is far smaller than the wavelength, and a value for a range is a mean over photon energy.", "The lowest plasmon is taken as the first energy at which ε₁ rises through zero with an ε₂ under 2, or under 5 if that zero is sharp. The strongest peak of energy loss can lie far higher. Over 8 eV ε₁ often grazes zero, so the plasmon can be many eV wide, and another zero could have counted. Its energy hasn't been tested against measurement."], "structure": {"cell": {"a": 3.986, "b": 7.122, "c": 10.48}, "sites": [["Sr", "2a", 0, 0, 0], ["Ru", "4j", 0.5, 0, 0.2707], ["Ga", "2d", 0.5, 0, 0.5], ["Ga", "8l", 0, 0.1965, 0.347]], "relaxed_in": "r²SCAN", "starting_structure": "a calculated one from the Alexandria database"}, "values": {"unscreened_plasma_energy_of_free_electrons_eV": 3.95, "least_unscreened_plasma_energy_over_polarisations_eV": 3.06, "polarisation_of_plasmon_and_onset": "along a", "lowest_plasmon_eV": 13.87, "interband_onset_eV": null, "reflectance_percent": {"450 nm": 48, "550 nm": 55, "633 nm": 59, "650 nm": 60}, "permittivity_at_633_nm": {"ε1": -6.7, "ε2": 16}, "interband_ε2": {"0.5 eV": 66, "0.75 eV": 46, "1 eV": 38, "1.25 eV": 27, "1.5 eV": 21, "2 eV": 15, "3 eV": 8.5, "5 eV": 7.8}, "plasmonic_quality_−ε1/ε2_at_633_nm": 0.43, "colour_CIELAB": {"L*": 79, "a*": 0, "b*": 7, "C*": 7}, "sunlight_absorbed_by_an_opaque_piece_percent": 41, "daylight_through_a_10_nm_film_percent": 33, "width_of_hyperbolic_range_eV": 0.0, "absorption_of_a_small_sphere_in_water_um2_per_um3": {"400 to 700 nm": 22, "700 to 1350 nm": 5.8}, "mean_interband_ε2_from_800_to_2500_nm": 37}, "ground_state": {"method": "r²SCAN", "program": "dft", "energy_above_hull_meV_per_atom": 114, "magnetic_order": "none"}, "notes_on_the_results": {"notes": ["The free electrons' plasma energy is 3.95 eV (4.9 along a, 3.7 along b and 3.1 along c). The plasmon is given for light polarised along a, where the crystal conducts best. That polarisation's ε₁ first rises through zero at 2.92 eV, but with an ε₂ of 7.9 that is too damped to count as a plasmon. The lowest zero that is sharp, or has little loss, is the plasmon at 13.87 eV.", "Up to 8 eV, the mean ε₂ of the transitions between bands has local peaks of 10 at 4.0 eV and 8.7 at 6.2 eV. For light polarised along a, the ε₂ of the transitions between bands is already over 1 at 0.3 eV, the lowest energy that is looked at, so no onset is given. A clear window, in which it stays under 1 just above the plasmon, is looked for only where the plasmon lies under 5 eV.", "At 633 nm, by axis, ε is −9.5 + 15i along a, −13 + 19i along b and 2.5 + 13i along c. Depending on the polarisation, it reflects 65% along a, 69% along b and 44% along c, a contrast of 25 points.", "Between 0.5 and 5 eV, a small sphere of it in water absorbs with its most prominent peak at 3.04 eV, where its cross-section for each volume is 36 μm² per μm³ and ε is −1.7 + 6.0i for the polarisation that absorbs most. By 5 eV that cross-section has risen further, to 62. The sphere's plasmon needs ε₁ near −3.5 and a small ε₂.", "From 1.56 eV to 3.21 eV, ε₁ is negative for one polarisation and positive for another, and that is the widest of several such stretches. But to count as hyperbolic it has to be larger in size than ε₂ in both, and no such range is 0.05 eV wide. Within that stretch it comes nearest at 2.20 eV, where ε is −4.8 + 11i along a, −11 + 13i along b and 4.7 + 14i along c."]}, "run_times": {"this_property": ["r²SCAN single point with independent-particle optics (8 atoms, 432 k-points, 216-point k-mesh for the optics, 115 bands, k·p interpolation between the k-points): 1.8 min on 4 vCPUs (Intel Xeon)."]}}